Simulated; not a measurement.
{"formula": "Ag2SnSe2S", "space_group": "Cmc2_1", "property": "Seebeck coefficient against doping and temperature", "of": {"carriers": "holes"}, "method": {"name": "Boltzmann equation at a constant relaxation time, on r²SCAN's bands with spin–orbit coupling and without rVV10", "program": "The DFT code and BoltzTraP2 26.3.1", "known_error": "In our tests on 18 doped crystals with gaps under 1 eV in r²SCAN, it missed 76 measured coefficients by 24 μV/K in the median, and nine in ten by under 100."}, "notes": ["BoltzTraP2 interpolated the bands from 135 k-points that symmetry leaves distinct, and misses further points near the edges by about 2 meV.", "The undoped values hang on the gap, and the coefficient above all on the assumption that electrons and holes have the same relaxation time. At 300 K they hold only for a perfect crystal, since a real one's defects can outnumber so few carriers.", "Each mass is that of one parabolic band with as many holes and the same conductivity or Seebeck coefficient. Those are of the holes alone, and count the undoped crystal's own among them.", "The values without an axis are for grains of all orientations side by side.", "While one sign of carrier conducts, the coefficient depends on how the relaxation time changes with energy, and not on its length. The second set of values has scattering in proportion to the density of states, which in doped crystals missed measurements by more, nearly always falling short, and sometimes had the wrong sign.", "Doping only moves the Fermi level in the static crystal's bands, which is crude at 10²¹ per cm³. Phonon drag and polarons are left out, and whether the crystal can be so doped or so heated isn't calculated.", "The remaining notes are on the crystal's structure and ground state.", "r²SCAN+rVV10 puts Cu's and Ag's filled d levels too high, so such a compound's gap is typically 0.6 to 1.1 eV too narrow, and can close."], "caution": "Some of these results are doubtful; see the notes after them.", "structure": {"cell": {"a": 12.493, "b": 7.324, "c": 6.826}, "sites": [["Ag", "8b", 0.1465, 0.1598, 0], ["Sn", "4a", 0, 0.3315, 0.4779], ["Se", "8b", 0.1699, 0.178, 0.3801], ["S", "4a", 0, 0.3517, 0.8466]], "relaxed_in": "r²SCAN+rVV10", "starting_structure": "a calculated one from the Alexandria database"}, "values": {"net_doping_per_cm3": [1e+18, 1e+19, 1e+20, 1e+21], "seebeck_coefficient_microvolt_per_K": {"300 K": [531, 386, 200, 73], "600 K": [-156, 229, 292, 126], "900 K": [-124, -63, 288, 161]}, "seebeck_coefficient_with_scattering_by_density_of_states_microvolt_per_K": {"300 K": [-415, 270, 141, 36], "600 K": [-184, -284, -26, 71], "900 K": [-111, -144, -236, 52]}, "seebeck_coefficient_by_axis_microvolt_per_K": {"a": {"300 K": [517, 351, 161, 38], "600 K": [-164, 198, 240, 92], "900 K": [-146, -102, 240, 146]}, "b": {"300 K": [555, 434, 244, 76], "600 K": [-155, 238, 312, 122], "900 K": [-118, -54, 292, 150]}, "c": {"300 K": [531, 389, 206, 83], "600 K": [-153, 240, 305, 140], "900 K": [-117, -48, 306, 173]}}, "conductivity_over_relaxation_time_1e18_per_ohm_m_s": {"300 K": [0.02, 0.19, 1.9, 17], "600 K": [0.35, 0.26, 1.8, 16], "900 K": [1.4, 1.0, 1.8, 15]}, "conductivity_over_relaxation_time_by_axis_1e18_per_ohm_m_s": {"a": {"300 K": [0.021, 0.21, 1.8, 8.5], "600 K": [0.25, 0.2, 1.3, 7.8], "900 K": [1.0, 0.75, 1.1, 7.1]}, "b": {"300 K": [0.013, 0.13, 1.4, 20], "600 K": [0.33, 0.25, 1.7, 18], "900 K": [1.3, 1.0, 1.8, 15]}, "c": {"300 K": [0.025, 0.23, 2.3, 24], "600 K": [0.45, 0.35, 2.4, 24], "900 K": [1.8, 1.4, 2.5, 23]}}, "undoped_seebeck_coefficient_microvolt_per_K": {"300 K": -350, "600 K": -177, "900 K": -128}, "undoped_seebeck_coefficient_with_scattering_by_density_of_states_microvolt_per_K": {"300 K": -362, "600 K": -164, "900 K": -107}, "undoped_seebeck_coefficient_by_axis_microvolt_per_K": {"a": {"300 K": -317, "600 K": -184, "900 K": -148}, "b": {"300 K": -370, "600 K": -176, "900 K": -121}, "c": {"300 K": -353, "600 K": -174, "900 K": -121}}, "undoped_conductivity_over_relaxation_time_1e18_per_ohm_m_s": {"300 K": 0.017, "600 K": 0.42, "900 K": 1.4}, "undoped_conductivity_over_relaxation_time_by_axis_1e18_per_ohm_m_s": {"a": {"300 K": 0.012, "600 K": 0.31, "900 K": 1.1}, "b": {"300 K": 0.016, "600 K": 0.41, "900 K": 1.4}, "c": {"300 K": 0.022, "600 K": 0.56, "900 K": 1.9}}, "undoped_carriers_of_each_sign_per_cm3": {"300 K": 4.9e+16, "600 K": 1.6e+18, "900 K": 7.3e+18}, "fermi_level_below_the_valence_band_top_eV": {"300 K": [-0.11, -0.05, 0.02, 0.16], "600 K": [-0.23, -0.16, -0.03, 0.14], "900 K": [-0.31, -0.26, -0.11, 0.11]}, "conductivity_mass_in_electron_masses": {"300 K": [1.5, 1.5, 1.5, 1.6], "600 K": [1.6, 1.6, 1.6, 1.7], "900 K": [1.7, 1.7, 1.7, 1.9]}, "seebeck_mass_in_electron_masses": {"300 K": [2.0, 2.0, 2.1, 2.5], "600 K": [2.3, 2.3, 2.3, 2.4], "900 K": [2.3, 2.3, 2.3, 2.3]}, "highest_power_factor_over_relaxation_time_1e10_W_per_m_K2_s": {"300 K": 9.5, "600 K": 26, "900 K": 39}, "doping_at_that_power_factor_per_cm3": {"300 K": 7e+20, "600 K": 8e+20, "900 K": 1e+21}, "seebeck_coefficient_at_that_power_factor_microvolt_per_K": {"300 K": 90, "600 K": 138, "900 K": 161}, "with_a_coefficient_of_at_least_100_microvolt_per_K": {"highest_power_factor_over_relaxation_time_1e10_W_per_m_K2_s": {"300 K": 9.5}, "doping_at_that_power_factor_per_cm3": {"300 K": 5e+20}, "seebeck_coefficient_at_that_power_factor_microvolt_per_K": {"300 K": 101}}, "gap_of_these_bands_eV": 0.25}, "ground_state": {"method": "r²SCAN+rVV10", "program": "dft", "energy_above_hull_meV_per_atom": 39, "magnetic_order": "none"}, "notes_on_the_results": {"notes": ["The undoped crystal's own electrons and holes change the coefficient by 10 μV/K or more up to 10¹⁸ per cm³ at 300 K, up to 10¹⁹ at 600 K and up to 10²⁰ at 900 K, and the second set's often at heavier doping and lower temperature too. Those values, of which some even have their sign reversed, hang on the gap, and on giving electrons and holes the same relaxation time. r²SCAN usually makes a gap too narrow. HSE06 gives these bands a gap of 0.80 eV.", "The bands have a gap of 0.25 eV, against a gap of 0.26 eV without spin–orbit coupling.", "Within 0.3 eV of their top, the valence bands have maxima at the zone-boundary point k = (1, 0, 0) (one valley) and at Γ (one valley, 0.12 eV lower). Here k is in the reciprocal axes of the conventional cell. Valleys with a barrier of under 15 meV between them count as one.", "The highest power factor is sought among the dopings of 10¹⁷ to 10²¹ per cm³ that give the coefficient the carriers' own sign, and leave the Fermi level within 0.5 eV of the gap. At 900 K it is still rising at one of those limits. At 300 K its coefficient is under 100 μV/K in size, so the carriers' own conduction of heat would leave a poor thermoelectric."]}, "run_times": {"this_property": ["r²SCAN single point, 2 runs (12 atoms): 26 s (36 k-points) and 39 s (120 k-points) on 4 vCPUs (Intel Xeon).", "r²SCAN single point with band energies (12 atoms, 72 k-points, bands at 84 k-points): 13 s on 16 vCPUs (AMD EPYC).", "r²SCAN single point with band energies (12 atoms, 72 k-points, bands at 8 k-points): 36 s on 4 vCPUs (Intel Xeon Platinum 8488C).", "r²SCAN+SOC single point with band energies, 4 runs (12 atoms, 72 k-points): from 36 s (bands at 20 k-points) to 1.7 min (bands at 93 k-points) on 16 vCPUs (AMD EPYC), summing to 4.4 min.", "BoltzTraP2, band interpolation and Boltzmann transport (12 atoms, 16 bands, 135 irreducible k-points): 12 s on 4 vCPUs (AMD EPYC).", "BoltzTraP2, band interpolation and search for valleys (12 atoms, 16 bands, 135 irreducible k-points): 7 s on 4 vCPUs (AMD EPYC).", "Together these used 82 vCPU-minutes."]}}